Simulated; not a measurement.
{"formula": "TiO2", "space_group": "Pnma", "property": "quasiparticle band gap", "method": {"name": "G₀W₀ from r²SCAN with the DFT code's correction for the incomplete basis, without phonons or spin–orbit coupling", "program": "The DFT code, with the basis correction from", "known_error": "In our tests on 28 compounds of Ti, V or Cr, G₀W₀ from r²SCAN with the basis correction and the self-energy's diagonal alone missed 9 measured band gaps by 0.3 eV on average (by 6% in the median) and by 0.9 at worst, and was too wide in 7 and too narrow in 2. It lay from 0.27 eV below to 2.61 eV above the 19 measured optical gaps, which excitons can lower, and differed from them by 32% in the median. Spin–orbit coupling was included in 24 of those tests."}, "notes": ["Excitons absorb light below this gap: by some tens of meV in a covalent semiconductor, by up to several tenths of an eV in an oxide, and by 1 to 4 eV where molecular ions or separate groups, such as NO₂⁻ or VO₄³⁻, hold them.", "Coordinates of k are in the reciprocal axes of the conventional cell.", "The remaining notes are on the crystal's structure and ground state.", "A real form can lie above another if it is made at high pressure or temperature. DFT can also misrank two forms, as r²SCAN puts rutile above anatase, and hcp Co above bcc."], "structure": {"cell": {"a": 9.402, "b": 2.96, "c": 4.887}, "sites": [["Ti", "4c", 0.1365, 0.25, 0.0867], ["O", "4c", 0.2648, 0.25, 0.3785], ["O", "4c", 0.4736, 0.25, 0.7074]], "relaxed_in": "r²SCAN", "starting_structure": "a measured one from the Crystallography Open Database"}, "values": {"band_gap_eV": 4.04, "gap_type": "indirect", "valence_top_at": "Γ", "conduction_bottom_at": "near k = (0, 0.27, 0)", "least_direct_gap_eV": 4.19, "least_direct_gap_at": "near k = (0, 0.2, 0)", "numerical_error_eV": 0.25, "quasiparticle_weight_at_valence_top": 0.73, "quasiparticle_weight_at_conduction_bottom": 0.73, "gap_between_the_same_states_in_r²SCAN_eV": 2.95, "gap_between_the_same_states_with_bare_exchange_eV": 15.2}, "measured": ["Measured on TiO2 (anatase, I41/amd): band gap 3.2 eV (bulk).", "Measured on TiO2 (phase not stated): band gap 3.0 eV (bulk).", "Measured on TiO2 (phase not stated): band gap 3.1 eV (approximate).", "Measured on TiO2 (anatase, I41/amd): smallest direct gap 3.98 eV (experiment quoted from earlier work)."], "ground_state": {"method": "r²SCAN", "program": "dft", "energy_above_hull_meV_per_atom": 57, "band_gap_eV": 2.95, "magnetic_order": "none"}, "notes_on_the_results": {"notes": ["On 64 k-points, with the screening and the empty bands cut off at 100 eV, G₀W₀'s gap is an unconverged 4.11 eV between the final edge states. Extrapolating the mesh, from 32 and 64 points, changes that by 0.00 eV. The DFT code's own correction for the incomplete basis, taken from two further runs on that finer mesh, one without it and one with it and with the program's own choice of bands and screening cutoff, changes it by −0.07 eV. An edge lies between the mesh's points, where the correction is interpolated. The numerical error is about ±0.25 eV, mostly from the basis. The basis's share of that error isn't measured for this crystal, but is taken as 40% of the correction, and at least 0.25 eV.", "The compact d levels of Ti converge very slowly with the basis in GW, so where they form a band edge, the gap rests on the DFT code's correction for that basis, and may be off by a few tenths of an eV. Its accuracy isn't established for Ti, where the error may be larger.", "As is usual, this G₀W₀ takes only the self-energy's diagonal, and linearises the quasiparticle equation. The weights Z are from the runs without the basis correction.", "The DFT code gives the quasiparticle levels and their correction for the basis, and our own scripts extrapolate them in k-points and interpolate them onto a denser mesh of k-points.", "The remaining notes are on the crystal's structure and ground state.", "The crystal lies 57 meV per atom above another structure of this formula, a measured one (COD 7206075) in space group I4_1/amd."]}, "run_times": {"this_property": ["G₀W₀@r²SCAN quasiparticle energies with their ground state (12 atoms, 32 k-points, 357 bands, 100 eV screening cutoff): 6.6 min on 4 vCPUs (Intel Xeon).", "G₀W₀@r²SCAN quasiparticle energies with their ground state (12 atoms, 64 k-points, 357 bands, 100 eV screening cutoff): 5.6 min on 16 vCPUs (Intel Xeon).", "r²SCAN single point with band energies (12 atoms, 64 k-points, bands at 15 k-points): 4 s on 4 vCPUs (Intel Xeon).", "G₀W₀@r²SCAN quasiparticle energies without the basis correction, with their ground state (12 atoms, 64 k-points, 357 bands, 100 eV screening cutoff): 83 s on 4 vCPUs (Intel Xeon).", "G₀W₀@r²SCAN quasiparticle energies with the basis correction, with their ground state (12 atoms, 64 k-points, 274 bands, 100 eV screening cutoff): 77 s on 4 vCPUs (Intel Xeon).", "Together these used 2.1 vCPU-hours."]}}